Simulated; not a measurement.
{"series": "A molecule breaks one of a surface atom's bonds (the etchant: HF; the proton's relay: none; the surface: Ge(111), with one H on each top Ge atom; the site: 1; the bond: to *Ge (a back bond); the atom's bonds to the solid: 1; the added atom: Ge)", "what_changes": "the atom's end groups", "about": "These values are gathered from the members' own records, and the series may have further members that aren't given here. A pair of members is compared in the methods that have both. The methods disagree on it if two put it in opposite orders, each by more than any stated margin, and it's otherwise too close to tell if one is within that margin. Signs are counted likewise. A percentage is null where the mean size is within the margin. Agreement between methods doesn't show that they're right.", "quantities": [{"quantity": "the barrier from the lowest earlier minimum on the surface to the saddle, in eV", "methods_and_checks": ["Plane-wave PAW DFT on slabs in VASP 6.6.1, with no zero-point terms. A learned potential proposed the structures, r²SCAN+rVV10 converged them, and any other method is a single point on those. Where 17 saddles from the same search were set against experiments, mostly for small molecules on silicon and metals, r²SCAN+rVV10's energy from the gas was off by 0.38 eV on average (70% of their mean size), and too low in 16. Against seven measured activation energies of eliminations from silanes, halodisilanes and germanes in the gas, r²SCAN+rVV10 with zero-point terms was off by 0.18 eV on average (8%), and missed our mark on the changes between like reactions (0.28 eV off, or about 100% of their mean size). On those molecules ωB97M-V (7%) and CCSD(T) (5%) met our marks. The highest step of one atom's removal didn't predict the measured activation energies of eight whole etches of Si and SiO₂, and missed our mark. Three of those, all by halogens or their atoms, had a stage for which no path to a stable product was found, and the other five were off by 0.8 eV on average (about 80%). These checks, and any counts of repeated searches, are from calculations in our DFT code, another code. The quickest 26 of 28 steps that were searched afresh in both codes had the same sort of outcome, though in one a search found only a part of the path. Their r²SCAN+rVV10 barriers and other energies differed by a mean 0.018 eV (under 2%), and by at most 0.05 eV but for two reaction energies (0.13 and 0.28 eV), whose searches probably found different products. The other 2 weren't compared. RPBE has no dispersion term, so can put a state that dispersion binds, as it does a large adsorbed molecule, far too high. The methods' agreement is therefore also counted without it. A value “on a cluster” is a hybrid's on the slab, corrected to the named method on a cluster that is cut from it, and so isn't independent of that hybrid's."], "members": [{"member": "(OH)₃", "r²SCAN+rVV10": 1.93, "HSE06-D3(BJ)": 2.15, "rev-vdW-DF2": 1.89, "RPBE": 2.0, "ωB97M-V on a cluster": 2.2}, {"member": "Br₃", "note": "Its own record lists a doubt.", "r²SCAN+rVV10": 2.27, "HSE06-D3(BJ)": 2.55, "rev-vdW-DF2": 2.17, "RPBE": 2.21, "ωB97M-V on a cluster": 2.62}, {"member": "Cl₃", "r²SCAN+rVV10": 2.23, "HSE06-D3(BJ)": 2.48, "rev-vdW-DF2": 2.15, "RPBE": 2.23, "ωB97M-V on a cluster": 2.55}, {"member": "F₃", "r²SCAN+rVV10": 1.99, "HSE06-D3(BJ)": 2.23, "rev-vdW-DF2": 1.99, "RPBE": 2.12, "ωB97M-V on a cluster": 2.31}, {"member": "H(OH)₂", "r²SCAN+rVV10": 1.85, "HSE06-D3(BJ)": 2.03, "rev-vdW-DF2": 1.77, "RPBE": 1.84, "ωB97M-V on a cluster": 2.07}, {"member": "HCl₂", "r²SCAN+rVV10": 2.01, "HSE06-D3(BJ)": 2.22, "rev-vdW-DF2": 1.95, "RPBE": 1.98, "ωB97M-V on a cluster": 2.29}, {"member": "HF₂", "r²SCAN+rVV10": 1.77, "HSE06-D3(BJ)": 2.01, "rev-vdW-DF2": 1.74, "RPBE": 1.93, "ωB97M-V on a cluster": 2.08}, {"member": "H₂(OH)", "r²SCAN+rVV10": 1.94, "CCSD(T) on a cluster": 2.33, "HSE06-D3(BJ)": 2.15, "rev-vdW-DF2": 1.86, "RPBE": 1.98, "ωB97M-V on a cluster": 2.19}, {"member": "H₂Cl", "r²SCAN+rVV10": 1.9, "CCSD(T) on a cluster": 2.26, "HSE06-D3(BJ)": 2.07, "rev-vdW-DF2": 1.81, "RPBE": 1.81, "ωB97M-V on a cluster": 2.12}, {"member": "H₂F", "r²SCAN+rVV10": 1.73, "CCSD(T) on a cluster": 2.13, "HSE06-D3(BJ)": 1.93, "rev-vdW-DF2": 1.64, "RPBE": 1.77, "ωB97M-V on a cluster": 1.98}, {"member": "H₃", "r²SCAN+rVV10": 1.75, "CCSD(T) on a cluster": 2.12, "HSE06-D3(BJ)": 1.89, "rev-vdW-DF2": 1.64, "RPBE": 1.76, "ωB97M-V on a cluster": 1.95}], "agreement": {"margin": 0.03, "all methods but RPBE and ωB97M-V on a cluster and CCSD(T) on a cluster": {"on_each_member's_sign": {"agree": 11, "disagree": 0}, "on_each_pair's_order": {"agree": 48, "disagree": 0, "too_close_to_tell": 7}}, "all methods": {"on_each_member's_sign": {"agree": 11, "disagree": 0}, "on_each_pair's_order": {"agree": 44, "disagree": 2, "too_close_to_tell": 9}}, "HSE06-D3(BJ) against r²SCAN+rVV10": {"on_each_member's_sign": {"agree": 11, "disagree": 0}, "on_each_pair's_order": {"agree": 49, "disagree": 0, "too_close_to_tell": 6}, "mean_difference": 0.213, "mean_absolute_difference_as_percent_of_the_mean_size": 10.9, "mean_absolute_difference_in_changes_between_members_as_percent_of_their_mean_size": 22.8}, "rev-vdW-DF2 against r²SCAN+rVV10": {"on_each_member's_sign": {"agree": 11, "disagree": 0}, "on_each_pair's_order": {"agree": 48, "disagree": 0, "too_close_to_tell": 7}, "mean_difference": -0.0691, "mean_absolute_difference_as_percent_of_the_mean_size": 3.6, "mean_absolute_difference_in_changes_between_members_as_percent_of_their_mean_size": 18.4}, "RPBE against r²SCAN+rVV10": {"on_each_member's_sign": {"agree": 11, "disagree": 0}, "on_each_pair's_order": {"agree": 44, "disagree": 2, "too_close_to_tell": 9}, "mean_difference": 0.0236, "mean_absolute_difference_as_percent_of_the_mean_size": 3.0, "mean_absolute_difference_in_changes_between_members_as_percent_of_their_mean_size": 43.3}, "ωB97M-V on a cluster against r²SCAN+rVV10": {"on_each_member's_sign": {"agree": 11, "disagree": 0}, "on_each_pair's_order": {"agree": 49, "disagree": 0, "too_close_to_tell": 6}, "mean_difference": 0.272, "mean_absolute_difference_as_percent_of_the_mean_size": 14.0, "mean_absolute_difference_in_changes_between_members_as_percent_of_their_mean_size": 28.3}, "CCSD(T) on a cluster against r²SCAN+rVV10": {"on_each_member's_sign": {"agree": 4, "disagree": 0}, "on_each_pair's_order": {"agree": 5, "disagree": 0, "too_close_to_tell": 1}, "mean_difference": 0.38, "mean_absolute_difference_as_percent_of_the_mean_size": 20.8, "mean_absolute_difference_in_changes_between_members_as_percent_of_their_mean_size": 17.9}}}, {"quantity": "the largest rise on the whole way from the reactants to the products, any desorption included, in eV", "methods_and_checks": ["Plane-wave PAW DFT on slabs in VASP 6.6.1, with no zero-point terms. A learned potential proposed the structures, r²SCAN+rVV10 converged them, and any other method is a single point on those. Where 17 saddles from the same search were set against experiments, mostly for small molecules on silicon and metals, r²SCAN+rVV10's energy from the gas was off by 0.38 eV on average (70% of their mean size), and too low in 16. Against seven measured activation energies of eliminations from silanes, halodisilanes and germanes in the gas, r²SCAN+rVV10 with zero-point terms was off by 0.18 eV on average (8%), and missed our mark on the changes between like reactions (0.28 eV off, or about 100% of their mean size). On those molecules ωB97M-V (7%) and CCSD(T) (5%) met our marks. The highest step of one atom's removal didn't predict the measured activation energies of eight whole etches of Si and SiO₂, and missed our mark. Three of those, all by halogens or their atoms, had a stage for which no path to a stable product was found, and the other five were off by 0.8 eV on average (about 80%). These checks, and any counts of repeated searches, are from calculations in our DFT code, another code. The quickest 26 of 28 steps that were searched afresh in both codes had the same sort of outcome, though in one a search found only a part of the path. Their r²SCAN+rVV10 barriers and other energies differed by a mean 0.018 eV (under 2%), and by at most 0.05 eV but for two reaction energies (0.13 and 0.28 eV), whose searches probably found different products. The other 2 weren't compared. RPBE has no dispersion term, so can put a state that dispersion binds, as it does a large adsorbed molecule, far too high. The methods' agreement is therefore also counted without it. A value “on a cluster” is a hybrid's on the slab, corrected to the named method on a cluster that is cut from it, and so isn't independent of that hybrid's."], "members": [{"member": "(OH)₃", "r²SCAN+rVV10": 1.93, "HSE06-D3(BJ)": 2.15, "rev-vdW-DF2": 1.89, "RPBE": 2.0, "ωB97M-V on a cluster": 2.2}, {"member": "Br₃", "note": "Its own record lists a doubt.", "r²SCAN+rVV10": 2.27, "HSE06-D3(BJ)": 2.55, "rev-vdW-DF2": 2.17, "RPBE": 2.21, "ωB97M-V on a cluster": 2.62}, {"member": "Cl₃", "r²SCAN+rVV10": 2.23, "HSE06-D3(BJ)": 2.48, "rev-vdW-DF2": 2.15, "RPBE": 2.23, "ωB97M-V on a cluster": 2.55}, {"member": "F₃", "r²SCAN+rVV10": 1.99, "HSE06-D3(BJ)": 2.23, "rev-vdW-DF2": 1.99, "RPBE": 2.12, "ωB97M-V on a cluster": 2.31}, {"member": "H(OH)₂", "r²SCAN+rVV10": 1.85, "HSE06-D3(BJ)": 2.03, "rev-vdW-DF2": 1.77, "RPBE": 1.84, "ωB97M-V on a cluster": 2.07}, {"member": "HCl₂", "r²SCAN+rVV10": 2.01, "HSE06-D3(BJ)": 2.22, "rev-vdW-DF2": 1.95, "RPBE": 1.98, "ωB97M-V on a cluster": 2.29}, {"member": "HF₂", "r²SCAN+rVV10": 1.77, "HSE06-D3(BJ)": 2.01, "rev-vdW-DF2": 1.74, "RPBE": 1.93, "ωB97M-V on a cluster": 2.08}, {"member": "H₂(OH)", "r²SCAN+rVV10": 1.94, "CCSD(T) on a cluster": 2.33, "HSE06-D3(BJ)": 2.15, "rev-vdW-DF2": 1.86, "RPBE": 1.98, "ωB97M-V on a cluster": 2.19}, {"member": "H₂Cl", "r²SCAN+rVV10": 1.9, "CCSD(T) on a cluster": 2.26, "HSE06-D3(BJ)": 2.07, "rev-vdW-DF2": 1.81, "RPBE": 1.81, "ωB97M-V on a cluster": 2.12}, {"member": "H₂F", "r²SCAN+rVV10": 1.73, "CCSD(T) on a cluster": 2.13, "HSE06-D3(BJ)": 1.93, "rev-vdW-DF2": 1.64, "RPBE": 1.77, "ωB97M-V on a cluster": 1.98}, {"member": "H₃", "r²SCAN+rVV10": 1.75, "CCSD(T) on a cluster": 2.12, "HSE06-D3(BJ)": 1.89, "rev-vdW-DF2": 1.64, "RPBE": 1.76, "ωB97M-V on a cluster": 1.95}], "agreement": {"margin": 0.03, "all methods but RPBE and ωB97M-V on a cluster and CCSD(T) on a cluster": {"on_each_member's_sign": {"agree": 11, "disagree": 0}, "on_each_pair's_order": {"agree": 48, "disagree": 0, "too_close_to_tell": 7}}, "all methods": {"on_each_member's_sign": {"agree": 11, "disagree": 0}, "on_each_pair's_order": {"agree": 44, "disagree": 2, "too_close_to_tell": 9}}, "HSE06-D3(BJ) against r²SCAN+rVV10": {"on_each_member's_sign": {"agree": 11, "disagree": 0}, "on_each_pair's_order": {"agree": 49, "disagree": 0, "too_close_to_tell": 6}, "mean_difference": 0.213, "mean_absolute_difference_as_percent_of_the_mean_size": 10.9, "mean_absolute_difference_in_changes_between_members_as_percent_of_their_mean_size": 22.8}, "rev-vdW-DF2 against r²SCAN+rVV10": {"on_each_member's_sign": {"agree": 11, "disagree": 0}, "on_each_pair's_order": {"agree": 48, "disagree": 0, "too_close_to_tell": 7}, "mean_difference": -0.0691, "mean_absolute_difference_as_percent_of_the_mean_size": 3.6, "mean_absolute_difference_in_changes_between_members_as_percent_of_their_mean_size": 18.4}, "RPBE against r²SCAN+rVV10": {"on_each_member's_sign": {"agree": 11, "disagree": 0}, "on_each_pair's_order": {"agree": 44, "disagree": 2, "too_close_to_tell": 9}, "mean_difference": 0.0236, "mean_absolute_difference_as_percent_of_the_mean_size": 3.0, "mean_absolute_difference_in_changes_between_members_as_percent_of_their_mean_size": 43.3}, "ωB97M-V on a cluster against r²SCAN+rVV10": {"on_each_member's_sign": {"agree": 11, "disagree": 0}, "on_each_pair's_order": {"agree": 49, "disagree": 0, "too_close_to_tell": 6}, "mean_difference": 0.272, "mean_absolute_difference_as_percent_of_the_mean_size": 14.0, "mean_absolute_difference_in_changes_between_members_as_percent_of_their_mean_size": 28.3}, "CCSD(T) on a cluster against r²SCAN+rVV10": {"on_each_member's_sign": {"agree": 4, "disagree": 0}, "on_each_pair's_order": {"agree": 5, "disagree": 0, "too_close_to_tell": 1}, "mean_difference": 0.38, "mean_absolute_difference_as_percent_of_the_mean_size": 20.8, "mean_absolute_difference_in_changes_between_members_as_percent_of_their_mean_size": 17.9}}}, {"quantity": "the saddle's energy from the gas, in eV", "methods_and_checks": ["Plane-wave PAW DFT on slabs in VASP 6.6.1, with no zero-point terms. A learned potential proposed the structures, r²SCAN+rVV10 converged them, and any other method is a single point on those. Where 17 saddles from the same search were set against experiments, mostly for small molecules on silicon and metals, r²SCAN+rVV10's energy from the gas was off by 0.38 eV on average (70% of their mean size), and too low in 16. Against seven measured activation energies of eliminations from silanes, halodisilanes and germanes in the gas, r²SCAN+rVV10 with zero-point terms was off by 0.18 eV on average (8%), and missed our mark on the changes between like reactions (0.28 eV off, or about 100% of their mean size). On those molecules ωB97M-V (7%) and CCSD(T) (5%) met our marks. The highest step of one atom's removal didn't predict the measured activation energies of eight whole etches of Si and SiO₂, and missed our mark. Three of those, all by halogens or their atoms, had a stage for which no path to a stable product was found, and the other five were off by 0.8 eV on average (about 80%). These checks, and any counts of repeated searches, are from calculations in our DFT code, another code. The quickest 26 of 28 steps that were searched afresh in both codes had the same sort of outcome, though in one a search found only a part of the path. Their r²SCAN+rVV10 barriers and other energies differed by a mean 0.018 eV (under 2%), and by at most 0.05 eV but for two reaction energies (0.13 and 0.28 eV), whose searches probably found different products. The other 2 weren't compared. RPBE has no dispersion term, so can put a state that dispersion binds, as it does a large adsorbed molecule, far too high. The methods' agreement is therefore also counted without it. A value “on a cluster” is a hybrid's on the slab, corrected to the named method on a cluster that is cut from it, and so isn't independent of that hybrid's."], "members": [{"member": "(OH)₃", "r²SCAN+rVV10": 1.29, "HSE06-D3(BJ)": 1.58, "rev-vdW-DF2": 1.3, "RPBE": 1.67, "ωB97M-V on a cluster": 1.66}, {"member": "Br₃", "note": "Its own record lists a doubt.", "r²SCAN+rVV10": 1.99, "HSE06-D3(BJ)": 2.31, "rev-vdW-DF2": 1.91, "RPBE": 2.16, "ωB97M-V on a cluster": 2.4}, {"member": "Cl₃", "r²SCAN+rVV10": 1.94, "HSE06-D3(BJ)": 2.24, "rev-vdW-DF2": 1.9, "RPBE": 2.19, "ωB97M-V on a cluster": 2.33}, {"member": "F₃", "r²SCAN+rVV10": 1.6, "HSE06-D3(BJ)": 1.9, "rev-vdW-DF2": 1.65, "RPBE": 2.04, "ωB97M-V on a cluster": 1.99}, {"member": "H(OH)₂", "r²SCAN+rVV10": 1.27, "HSE06-D3(BJ)": 1.53, "rev-vdW-DF2": 1.26, "RPBE": 1.59, "ωB97M-V on a cluster": 1.61}, {"member": "HCl₂", "r²SCAN+rVV10": 1.72, "HSE06-D3(BJ)": 1.98, "rev-vdW-DF2": 1.69, "RPBE": 1.93, "ωB97M-V on a cluster": 2.06}, {"member": "HF₂", "r²SCAN+rVV10": 1.39, "HSE06-D3(BJ)": 1.67, "rev-vdW-DF2": 1.4, "RPBE": 1.79, "ωB97M-V on a cluster": 1.74}, {"member": "H₂(OH)", "r²SCAN+rVV10": 1.39, "CCSD(T) on a cluster": 1.88, "HSE06-D3(BJ)": 1.64, "rev-vdW-DF2": 1.34, "RPBE": 1.69, "ωB97M-V on a cluster": 1.7}, {"member": "H₂Cl", "r²SCAN+rVV10": 1.58, "CCSD(T) on a cluster": 2.02, "HSE06-D3(BJ)": 1.79, "rev-vdW-DF2": 1.52, "RPBE": 1.71, "ωB97M-V on a cluster": 1.85}, {"member": "H₂F", "r²SCAN+rVV10": 1.29, "CCSD(T) on a cluster": 1.78, "HSE06-D3(BJ)": 1.55, "rev-vdW-DF2": 1.26, "RPBE": 1.63, "ωB97M-V on a cluster": 1.61}, {"member": "H₃", "r²SCAN+rVV10": 1.58, "CCSD(T) on a cluster": 1.98, "HSE06-D3(BJ)": 1.74, "rev-vdW-DF2": 1.47, "RPBE": 1.75, "ωB97M-V on a cluster": 1.8}], "agreement": {"margin": 0.03, "all methods but RPBE and ωB97M-V on a cluster and CCSD(T) on a cluster": {"on_each_member's_sign": {"agree": 11, "disagree": 0}, "on_each_pair's_order": {"agree": 47, "disagree": 0, "too_close_to_tell": 8}}, "all methods": {"on_each_member's_sign": {"agree": 11, "disagree": 0}, "on_each_pair's_order": {"agree": 42, "disagree": 4, "too_close_to_tell": 9}}, "HSE06-D3(BJ) against r²SCAN+rVV10": {"on_each_member's_sign": {"agree": 11, "disagree": 0}, "on_each_pair's_order": {"agree": 48, "disagree": 0, "too_close_to_tell": 7}, "mean_difference": 0.263, "mean_absolute_difference_as_percent_of_the_mean_size": 17.0, "mean_absolute_difference_in_changes_between_members_as_percent_of_their_mean_size": 17.2}, "rev-vdW-DF2 against r²SCAN+rVV10": {"on_each_member's_sign": {"agree": 11, "disagree": 0}, "on_each_pair's_order": {"agree": 47, "disagree": 0, "too_close_to_tell": 8}, "mean_difference": -0.0309, "mean_absolute_difference_as_percent_of_the_mean_size": 2.8, "mean_absolute_difference_in_changes_between_members_as_percent_of_their_mean_size": 18.0}, "RPBE against r²SCAN+rVV10": {"on_each_member's_sign": {"agree": 11, "disagree": 0}, "on_each_pair's_order": {"agree": 42, "disagree": 3, "too_close_to_tell": 10}, "mean_difference": 0.283, "mean_absolute_difference_as_percent_of_the_mean_size": 18.3, "mean_absolute_difference_in_changes_between_members_as_percent_of_their_mean_size": 42.3}, "ωB97M-V on a cluster against r²SCAN+rVV10": {"on_each_member's_sign": {"agree": 11, "disagree": 0}, "on_each_pair's_order": {"agree": 48, "disagree": 0, "too_close_to_tell": 7}, "mean_difference": 0.337, "mean_absolute_difference_as_percent_of_the_mean_size": 21.8, "mean_absolute_difference_in_changes_between_members_as_percent_of_their_mean_size": 22.0}, "CCSD(T) on a cluster against r²SCAN+rVV10": {"on_each_member's_sign": {"agree": 4, "disagree": 0}, "on_each_pair's_order": {"agree": 5, "disagree": 0, "too_close_to_tell": 1}, "mean_difference": 0.455, "mean_absolute_difference_as_percent_of_the_mean_size": 31.2, "mean_absolute_difference_in_changes_between_members_as_percent_of_their_mean_size": 30.2}}}, {"quantity": "the adsorption energy, in eV", "methods_and_checks": ["Plane-wave PAW DFT on slabs in VASP 6.6.1, with no zero-point terms. A learned potential proposed the structures, r²SCAN+rVV10 converged them, and any other method is a single point on those. Where 17 saddles from the same search were set against experiments, mostly for small molecules on silicon and metals, r²SCAN+rVV10's energy from the gas was off by 0.38 eV on average (70% of their mean size), and too low in 16. Against seven measured activation energies of eliminations from silanes, halodisilanes and germanes in the gas, r²SCAN+rVV10 with zero-point terms was off by 0.18 eV on average (8%), and missed our mark on the changes between like reactions (0.28 eV off, or about 100% of their mean size). On those molecules ωB97M-V (7%) and CCSD(T) (5%) met our marks. The highest step of one atom's removal didn't predict the measured activation energies of eight whole etches of Si and SiO₂, and missed our mark. Three of those, all by halogens or their atoms, had a stage for which no path to a stable product was found, and the other five were off by 0.8 eV on average (about 80%). These checks, and any counts of repeated searches, are from calculations in our DFT code, another code. The quickest 26 of 28 steps that were searched afresh in both codes had the same sort of outcome, though in one a search found only a part of the path. Their r²SCAN+rVV10 barriers and other energies differed by a mean 0.018 eV (under 2%), and by at most 0.05 eV but for two reaction energies (0.13 and 0.28 eV), whose searches probably found different products. The other 2 weren't compared. RPBE has no dispersion term, so can put a state that dispersion binds, as it does a large adsorbed molecule, far too high. The methods' agreement is therefore also counted without it. A value “on a cluster” is a hybrid's on the slab, corrected to the named method on a cluster that is cut from it, and so isn't independent of that hybrid's."], "members": [{"member": "(OH)₃", "r²SCAN+rVV10": -0.64, "HSE06-D3(BJ)": -0.57, "rev-vdW-DF2": -0.59, "RPBE": -0.33, "ωB97M-V on a cluster": -0.55}, {"member": "Br₃", "note": "Its own record lists a doubt.", "r²SCAN+rVV10": -0.28, "HSE06-D3(BJ)": -0.24, "rev-vdW-DF2": -0.26, "RPBE": -0.05, "ωB97M-V on a cluster": -0.22}, {"member": "Cl₃", "r²SCAN+rVV10": -0.28, "HSE06-D3(BJ)": -0.23, "rev-vdW-DF2": -0.25, "RPBE": -0.04, "ωB97M-V on a cluster": -0.22}, {"member": "F₃", "r²SCAN+rVV10": -0.4, "HSE06-D3(BJ)": -0.32, "rev-vdW-DF2": -0.34, "RPBE": -0.08, "ωB97M-V on a cluster": -0.32}, {"member": "H(OH)₂", "r²SCAN+rVV10": -0.58, "HSE06-D3(BJ)": -0.5, "rev-vdW-DF2": -0.51, "RPBE": -0.25, "ωB97M-V on a cluster": -0.46}, {"member": "HCl₂", "r²SCAN+rVV10": -0.29, "HSE06-D3(BJ)": -0.24, "rev-vdW-DF2": -0.26, "RPBE": -0.05, "ωB97M-V on a cluster": -0.24}, {"member": "HF₂", "r²SCAN+rVV10": -0.38, "HSE06-D3(BJ)": -0.34, "rev-vdW-DF2": -0.34, "RPBE": -0.14, "ωB97M-V on a cluster": -0.33}, {"member": "H₂(OH)", "r²SCAN+rVV10": -0.55, "CCSD(T) on a cluster": -0.45, "HSE06-D3(BJ)": -0.51, "rev-vdW-DF2": -0.52, "RPBE": -0.29, "ωB97M-V on a cluster": -0.49}, {"member": "H₂Cl", "r²SCAN+rVV10": -0.32, "CCSD(T) on a cluster": -0.23, "HSE06-D3(BJ)": -0.28, "rev-vdW-DF2": -0.29, "RPBE": -0.1, "ωB97M-V on a cluster": -0.27}, {"member": "H₂F", "r²SCAN+rVV10": -0.44, "CCSD(T) on a cluster": -0.35, "HSE06-D3(BJ)": -0.38, "rev-vdW-DF2": -0.39, "RPBE": -0.14, "ωB97M-V on a cluster": -0.37}, {"member": "H₃", "r²SCAN+rVV10": -0.18, "CCSD(T) on a cluster": -0.14, "HSE06-D3(BJ)": -0.15, "rev-vdW-DF2": -0.17, "RPBE": 0.0, "ωB97M-V on a cluster": -0.15}], "agreement": {"margin": 0.03, "all methods but RPBE and ωB97M-V on a cluster and CCSD(T) on a cluster": {"on_each_member's_sign": {"agree": 11, "disagree": 0}, "on_each_pair's_order": {"agree": 48, "disagree": 0, "too_close_to_tell": 7}}, "all methods": {"on_each_member's_sign": {"agree": 10, "disagree": 0, "too_close_to_tell": 1}, "on_each_pair's_order": {"agree": 44, "disagree": 0, "too_close_to_tell": 11}}, "HSE06-D3(BJ) against r²SCAN+rVV10": {"on_each_member's_sign": {"agree": 11, "disagree": 0}, "on_each_pair's_order": {"agree": 49, "disagree": 0, "too_close_to_tell": 6}, "mean_difference": 0.0527, "mean_absolute_difference_as_percent_of_the_mean_size": 13.4, "mean_absolute_difference_in_changes_between_members_as_percent_of_their_mean_size": 11.7}, "rev-vdW-DF2 against r²SCAN+rVV10": {"on_each_member's_sign": {"agree": 11, "disagree": 0}, "on_each_pair's_order": {"agree": 48, "disagree": 0, "too_close_to_tell": 7}, "mean_difference": 0.0382, "mean_absolute_difference_as_percent_of_the_mean_size": 9.7, "mean_absolute_difference_in_changes_between_members_as_percent_of_their_mean_size": 12.2}, "RPBE against r²SCAN+rVV10": {"on_each_member's_sign": {"agree": 10, "disagree": 0, "too_close_to_tell": 1}, "on_each_pair's_order": {"agree": 45, "disagree": 0, "too_close_to_tell": 10}, "mean_difference": 0.261, "mean_absolute_difference_as_percent_of_the_mean_size": 66.1, "mean_absolute_difference_in_changes_between_members_as_percent_of_their_mean_size": 32.6}, "ωB97M-V on a cluster against r²SCAN+rVV10": {"on_each_member's_sign": {"agree": 11, "disagree": 0}, "on_each_pair's_order": {"agree": 49, "disagree": 0, "too_close_to_tell": 6}, "mean_difference": 0.0655, "mean_absolute_difference_as_percent_of_the_mean_size": 16.6, "mean_absolute_difference_in_changes_between_members_as_percent_of_their_mean_size": 15.8}, "CCSD(T) on a cluster against r²SCAN+rVV10": {"on_each_member's_sign": {"agree": 4, "disagree": 0}, "on_each_pair's_order": {"agree": 6, "disagree": 0}, "mean_difference": 0.08, "mean_absolute_difference_as_percent_of_the_mean_size": 21.5, "mean_absolute_difference_in_changes_between_members_as_percent_of_their_mean_size": 14.6}}}, {"quantity": "the reaction energy, in eV", "methods_and_checks": ["Plane-wave PAW DFT on slabs in VASP 6.6.1, with no zero-point terms. A learned potential proposed the structures, r²SCAN+rVV10 converged them, and any other method is a single point on those. Where 17 saddles from the same search were set against experiments, mostly for small molecules on silicon and metals, r²SCAN+rVV10's energy from the gas was off by 0.38 eV on average (70% of their mean size), and too low in 16. Against seven measured activation energies of eliminations from silanes, halodisilanes and germanes in the gas, r²SCAN+rVV10 with zero-point terms was off by 0.18 eV on average (8%), and missed our mark on the changes between like reactions (0.28 eV off, or about 100% of their mean size). On those molecules ωB97M-V (7%) and CCSD(T) (5%) met our marks. The highest step of one atom's removal didn't predict the measured activation energies of eight whole etches of Si and SiO₂, and missed our mark. Three of those, all by halogens or their atoms, had a stage for which no path to a stable product was found, and the other five were off by 0.8 eV on average (about 80%). These checks, and any counts of repeated searches, are from calculations in our DFT code, another code. The quickest 26 of 28 steps that were searched afresh in both codes had the same sort of outcome, though in one a search found only a part of the path. Their r²SCAN+rVV10 barriers and other energies differed by a mean 0.018 eV (under 2%), and by at most 0.05 eV but for two reaction energies (0.13 and 0.28 eV), whose searches probably found different products. The other 2 weren't compared. RPBE has no dispersion term, so can put a state that dispersion binds, as it does a large adsorbed molecule, far too high. The methods' agreement is therefore also counted without it. A value “on a cluster” is a hybrid's on the slab, corrected to the named method on a cluster that is cut from it, and so isn't independent of that hybrid's."], "members": [{"member": "(OH)₃", "r²SCAN+rVV10": 0.12, "HSE06-D3(BJ)": 0.3, "rev-vdW-DF2": 0.23, "RPBE": -0.2, "ωB97M-V on a cluster": 0.16}, {"member": "Br₃", "note": "Its own record lists a doubt.", "r²SCAN+rVV10": 0.52, "HSE06-D3(BJ)": 0.95, "rev-vdW-DF2": 0.66, "RPBE": -0.09, "ωB97M-V on a cluster": 0.71}, {"member": "Cl₃", "r²SCAN+rVV10": 0.48, "HSE06-D3(BJ)": 0.82, "rev-vdW-DF2": 0.63, "RPBE": 0.0, "ωB97M-V on a cluster": 0.61}, {"member": "F₃", "r²SCAN+rVV10": 0.52, "HSE06-D3(BJ)": 0.68, "rev-vdW-DF2": 0.65, "RPBE": 0.34, "ωB97M-V on a cluster": 0.56}, {"member": "H(OH)₂", "r²SCAN+rVV10": -0.09, "HSE06-D3(BJ)": 0.12, "rev-vdW-DF2": -0.01, "RPBE": -0.39, "ωB97M-V on a cluster": -0.04}, {"member": "HCl₂", "r²SCAN+rVV10": 0.21, "HSE06-D3(BJ)": 0.52, "rev-vdW-DF2": 0.31, "RPBE": -0.19, "ωB97M-V on a cluster": 0.33}, {"member": "HF₂", "r²SCAN+rVV10": 0.08, "HSE06-D3(BJ)": 0.24, "rev-vdW-DF2": 0.16, "RPBE": -0.12, "ωB97M-V on a cluster": 0.1}, {"member": "H₂(OH)", "r²SCAN+rVV10": -0.08, "CCSD(T) on a cluster": 0.02, "HSE06-D3(BJ)": 0.13, "rev-vdW-DF2": -0.04, "RPBE": -0.34, "ωB97M-V on a cluster": -0.05}, {"member": "H₂Cl", "r²SCAN+rVV10": 0.09, "CCSD(T) on a cluster": 0.24, "HSE06-D3(BJ)": 0.36, "rev-vdW-DF2": 0.15, "RPBE": -0.2, "ωB97M-V on a cluster": 0.18}, {"member": "H₂F", "r²SCAN+rVV10": -0.04, "CCSD(T) on a cluster": 0.03, "HSE06-D3(BJ)": 0.15, "rev-vdW-DF2": 0.0, "RPBE": -0.27, "ωB97M-V on a cluster": 0.0}, {"member": "H₃", "r²SCAN+rVV10": 0.11, "CCSD(T) on a cluster": 0.23, "HSE06-D3(BJ)": 0.32, "rev-vdW-DF2": 0.15, "RPBE": -0.08, "ωB97M-V on a cluster": 0.15}], "agreement": {"margin": 0.03, "all methods but RPBE and ωB97M-V on a cluster and CCSD(T) on a cluster": {"on_each_member's_sign": {"agree": 8, "disagree": 3}, "on_each_pair's_order": {"agree": 44, "disagree": 2, "too_close_to_tell": 9}}, "all methods": {"on_each_member's_sign": {"agree": 1, "disagree": 9, "too_close_to_tell": 1}, "on_each_pair's_order": {"agree": 37, "disagree": 10, "too_close_to_tell": 8}}, "HSE06-D3(BJ) against r²SCAN+rVV10": {"on_each_member's_sign": {"agree": 8, "disagree": 3}, "on_each_pair's_order": {"agree": 45, "disagree": 1, "too_close_to_tell": 9}, "mean_difference": 0.243, "mean_absolute_difference_as_percent_of_the_mean_size": 114.1, "mean_absolute_difference_in_changes_between_members_as_percent_of_their_mean_size": 35.9}, "rev-vdW-DF2 against r²SCAN+rVV10": {"on_each_member's_sign": {"agree": 9, "disagree": 0, "too_close_to_tell": 2}, "on_each_pair's_order": {"agree": 45, "disagree": 0, "too_close_to_tell": 10}, "mean_difference": 0.0882, "mean_absolute_difference_as_percent_of_the_mean_size": 41.5, "mean_absolute_difference_in_changes_between_members_as_percent_of_their_mean_size": 18.4}, "RPBE against r²SCAN+rVV10": {"on_each_member's_sign": {"agree": 4, "disagree": 6, "too_close_to_tell": 1}, "on_each_pair's_order": {"agree": 40, "disagree": 4, "too_close_to_tell": 11}, "mean_difference": -0.315, "mean_absolute_difference_as_percent_of_the_mean_size": 147.9, "mean_absolute_difference_in_changes_between_members_as_percent_of_their_mean_size": 56.6}, "ωB97M-V on a cluster against r²SCAN+rVV10": {"on_each_member's_sign": {"agree": 10, "disagree": 0, "too_close_to_tell": 1}, "on_each_pair's_order": {"agree": 47, "disagree": 1, "too_close_to_tell": 7}, "mean_difference": 0.0718, "mean_absolute_difference_as_percent_of_the_mean_size": 33.8, "mean_absolute_difference_in_changes_between_members_as_percent_of_their_mean_size": 21.9}, "CCSD(T) on a cluster against r²SCAN+rVV10": {"on_each_member's_sign": {"agree": 2, "disagree": 0, "too_close_to_tell": 2}, "on_each_pair's_order": {"agree": 4, "disagree": 0, "too_close_to_tell": 2}, "mean_difference": 0.11, "mean_absolute_difference_as_percent_of_the_mean_size": 137.5, "mean_absolute_difference_in_changes_between_members_as_percent_of_their_mean_size": 37.1}}}]}